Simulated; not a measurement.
{"material": "amorphous BaCaO₂ on GaN", "family": "amorphous insulators on GaN and silicon carbide", "design": {"channel": "GaN", "host": "Ca", "guest": "Ba", "share": 0.5, "nitrogen": 0}, "what": "one periodic stack of amorphous BaCaO₂ and GaN(0001), with two interfaces", "formula": "Ba26Ca26Ga120H18N120O61", "method": "Quenched from the melt with the learned potential PET-MAD, and partly relaxed in r²SCAN with the channel's inner planes held. The barriers use this stack's line-up, HSE06 edges for the channel, and dielectric-dependent PBE0 edges for the vibrating glass. The channel is two mirrored halves, whose backs are capped with hydrogen and face each other across a gap.", "check_against_measurements": {"summary": "Barriers for holes were compared with 18 photoemission values from three groups, mostly of simple oxides on GaN. A change of insulator within one group's values was 0.63 eV off, against 1.03 eV for predicting no change, but among the metal oxides alone it was hardly better than predicting no change. Barriers for electrons failed the same check (1.6 eV off, no better than no change), and oxynitrides, the interface's own dipole and the other properties are unchecked.", "properties": {"barrier for holes": {"bar": "missed, with an error in a change of 0.63 eV, where 0.5 was allowed and predicting no change gives 1.03", "least_change_taken_as_resolved": "0.65 eV"}}, "failed": {"barrier for electrons": "an error in a change of 1.63 eV, against a bar of 0.50 and 1.60 for predicting no change"}}, "known_limit": "Against 12 measured cases on GaN and SiC, ten of this method's conduction edges were within about 0.8 eV, as often high as low. MgO's was about 3 eV too low, and that of an oxide of Al and Ti 1.5 eV too high. So a change in the barrier for electrons between insulators was no better than predicting none.", "caveats": ["By our own rule, a cell is partly crystallised if its cations' strongest Bragg peak is over half a perfect crystal's. Glassy ones have 0.15 to 0.4 of it, and some lie between.", "The hybrid's gaps of these glasses can miss those of real films by about 2 eV either way. Silica's is 9.9 eV against a measured 8.9 (Afanas'ev and Stesmans, 2000), and MgO's barriers on GaN are 2.3 eV for holes and 0.1 for electrons, against a measured 1.2 and 2.8 (Supardan and colleagues, 2019)."], "quench_ps": 14.1, "partly_crystallised": false, "strongest_bragg_peak_of_the_cations": 0.319, "barriers_ev": {"electrons": 0.898, "holes": 0.005}, "r2scan_gap_at_one_k_point_ev": 1.359, "largest_force_left_ev_angstrom": 0.042, "structure_from_learned_potential": {"lattice_angstrom": [[9.567, 5.524, 0.0], [-9.567, 5.524, 0.0], [0.0, 0.0, 53.131]], "sites_fractional": [["Ga", 0.0011, 0.4962, 0.5311], ["Ga", 0.1665, 0.8326, 0.5195], ["Ga", 0.004, 0.0036, 0.5165], ["Ga", 0.1573, 0.3246, 0.5305], ["Ga", 0.3385, 0.6762, 0.5287], ["Ga", 0.3198, 0.1504, 0.5314], ["Ga", 0.4852, 0.4861, 0.5307], ["Ga", 0.6675, 0.8211, 0.5288], ["Ga", 0.4997, 0.0076, 0.5275], ["Ga", 0.6684, 0.3418, 0.531], ["Ga", 0.8413, 0.666, 0.53], ["Ga", 0.8215, 0.1573, 0.529], ["N", 0.1648, 0.6636, 0.5161], ["N", 0.3315, 0.9985, 0.5141], ["N", 0.1704, 0.171, 0.5146], ["N", 0.3248, 0.4986, 0.5176], ["N", 0.509, 0.8396, 0.5163], ["N", 0.4899, 0.3214, 0.5183], ["N", 0.6642, 0.6528, 0.5173], ["N", 0.8305, 0.9937, 0.5155], ["N", 0.6665, 0.1742, 0.5161], ["N", 0.8395, 0.5017, 0.5167], ["N", 0.9988, 0.8323, 0.5141], ["N", 0.9929, 0.3261, 0.5173], ["Ga", 0.1661, 0.6625, 0.4787], ["Ga", 0.3359, 0.003, 0.4779], ["Ga", 0.1724, 0.1724, 0.478], ["Ga", 0.3327, 0.4997, 0.4804], ["Ga", 0.5012, 0.8343, 0.4796], ["Ga", 0.4996, 0.332, 0.4809], ["Ga", 0.6658, 0.6636, 0.4802], ["Ga", 0.8284, 0.9995, 0.4782], ["Ga", 0.6671, 0.1691, 0.4797], ["Ga", 0.834, 0.4992, 0.4802], ["Ga", 0.9976, 0.8296, 0.4767], ["Ga", 0.9992, 0.3325, 0.4804], ["N", 0.0, 0.5, 0.4672], ["N", 0.1667, 0.8333, 0.4672], ["N", 0.0, 0.0, 0.4672], ["N", 0.1667, 0.3333, 0.4672], ["N", 0.3333, 0.6667, 0.4672], ["N", 0.3333, 0.1667, 0.4672], ["N", 0.5, 0.5, 0.4672], ["N", 0.6667, 0.8333, 0.4672], ["N", 0.5, 0.0, 0.4672], ["N", 0.6667, 0.3333, 0.4672], ["N", 0.8333, 0.6667, 0.4672], ["N", 0.8333, 0.1667, 0.4672], ["Ga", 0.0, 0.5, 0.4303], ["Ga", 0.1667, 0.8333, 0.4303], ["Ga", 0.0, 0.0, 0.4303], ["Ga", 0.1667, 0.3333, 0.4303], ["Ga", 0.3333, 0.6667, 0.4303], ["Ga", 0.3333, 0.1667, 0.4303], ["Ga", 0.5, 0.5, 0.4303], ["Ga", 0.6667, 0.8333, 0.4303], ["Ga", 0.5, 0.0, 0.4303], ["Ga", 0.6667, 0.3333, 0.4303], ["Ga", 0.8333, 0.6667, 0.4303], ["Ga", 0.8333, 0.1667, 0.4303], ["N", 0.1667, 0.6667, 0.4183], ["N", 0.3333, 1.0, 0.4183], ["N", 0.1667, 0.1667, 0.4183], ["N", 0.3333, 0.5, 0.4183], ["N", 0.5, 0.8333, 0.4183], ["N", 0.5, 0.3333, 0.4183], ["N", 0.6667, 0.6667, 0.4183], ["N", 0.8333, 1.0, 0.4183], ["N", 0.6667, 0.1667, 0.4183], ["N", 0.8333, 0.5, 0.4183], ["N", 0.0, 0.8333, 0.4183], ["N", 1.0, 0.3333, 0.4183], ["Ga", 0.1667, 0.6667, 0.3814], ["Ga", 0.3333, 1.0, 0.3814], ["Ga", 0.1667, 0.1667, 0.3814], ["Ga", 0.3333, 0.5, 0.3814], ["Ga", 0.5, 0.8333, 0.3814], ["Ga", 0.5, 0.3333, 0.3814], ["Ga", 0.6667, 0.6667, 0.3814], ["Ga", 0.8333, 1.0, 0.3814], ["Ga", 0.6667, 0.1667, 0.3814], ["Ga", 0.8333, 0.5, 0.3814], ["Ga", 0.0, 0.8333, 0.3814], ["Ga", 1.0, 0.3333, 0.3814], ["N", 0.0, 0.5, 0.3694], ["N", 0.1667, 0.8333, 0.3694], ["N", 0.0, 0.0, 0.3694], ["N", 0.1667, 0.3333, 0.3694], ["N", 0.3333, 0.6667, 0.3694], ["N", 0.3333, 0.1667, 0.3694], ["N", 0.5, 0.5, 0.3694], ["N", 0.6667, 0.8333, 0.3694], ["N", 0.5, 0.0, 0.3694], ["N", 0.6667, 0.3333, 0.3694], ["N", 0.8333, 0.6667, 0.3694], ["N", 0.8333, 0.1667, 0.3694], ["Ga", 0.0, 0.5, 0.3326], ["Ga", 0.1667, 0.8333, 0.3326], ["Ga", 0.0, 0.0, 0.3326], ["Ga", 0.1667, 0.3333, 0.3326], ["Ga", 0.3333, 0.6667, 0.3326], ["Ga", 0.3333, 0.1667, 0.3326], ["Ga", 0.5, 0.5, 0.3326], ["Ga", 0.6667, 0.8333, 0.3326], ["Ga", 0.5, 0.0, 0.3326], ["Ga", 0.6667, 0.3333, 0.3326], ["Ga", 0.8333, 0.6667, 0.3326], ["Ga", 0.8333, 0.1667, 0.3326], ["N", 0.1667, 0.6667, 0.3205], ["N", 0.3333, 1.0, 0.3205], ["N", 0.1667, 0.1667, 0.3205], ["N", 0.3333, 0.5, 0.3205], ["N", 0.5, 0.8333, 0.3205], ["N", 0.5, 0.3333, 0.3205], ["N", 0.6667, 0.6667, 0.3205], ["N", 0.8333, 1.0, 0.3205], ["N", 0.6667, 0.1667, 0.3205], ["N", 0.8333, 0.5, 0.3205], ["N", 0.0, 0.8333, 0.3205], ["N", 1.0, 0.3333, 0.3205], ["H", 0.3333, 1.0, 0.3013], ["H", 0.1667, 0.1667, 0.3013], ["H", 0.3333, 0.5, 0.3013], ["H", 0.5, 0.8333, 0.3013], ["H", 0.6667, 0.6667, 0.3013], ["H", 0.6667, 0.1667, 0.3013], ["H", 0.8333, 0.5, 0.3013], ["H", 0.0, 0.8333, 0.3013], ["H", 1.0, 0.3333, 0.3013], ["Ga", 0.0017, 0.5093, 0.9979], ["Ga", 0.166, 0.8335, 0.0073], ["Ga", 0.0016, 0.0073, 0.9983], ["Ga", 0.1637, 0.3336, 0.9972], ["Ga", 0.3375, 0.6651, 0.0069], ["Ga", 0.3267, 0.1593, 0.9997], ["Ga", 0.4992, 0.4858, 0.997], ["Ga", 0.6656, 0.8283, 0.9975], ["Ga", 0.5028, 0.0015, 0.9987], ["Ga", 0.6787, 0.3365, 0.9994], ["Ga", 0.8309, 0.6675, 0.9984], ["Ga", 0.8355, 0.1685, 0.0087], ["N", 0.1706, 0.6673, 0.0135], ["N", 0.3357, 0.9972, 0.0132], ["N", 0.1662, 0.1712, 0.012], ["N", 0.3346, 0.4957, 0.0111], ["N", 0.503, 0.8348, 0.0118], ["N", 0.5018, 0.3238, 0.0114], ["N", 0.6609, 0.661, 0.0111], ["N", 0.8302, 0.9965, 0.0124], ["N", 0.6664, 0.1653, 0.0133], ["N", 0.8381, 0.5067, 0.0123], ["N", 0.9994, 0.8369, 0.0115], ["N", 0.0014, 0.3409, 0.0117], ["Ga", 0.1657, 0.6652, 0.0506], ["Ga", 0.3357, 0.002, 0.0497], ["Ga", 0.1666, 0.1672, 0.0483], ["Ga", 0.3342, 0.4966, 0.0488], ["Ga", 0.5031, 0.836, 0.0491], ["Ga", 0.5005, 0.3324, 0.0481], ["Ga", 0.6651, 0.6651, 0.0478], ["Ga", 0.8327, 0.9967, 0.0494], ["Ga", 0.6645, 0.1672, 0.0499], ["Ga", 0.8337, 0.501, 0.0485], ["Ga", 0.9971, 0.8334, 0.0491], ["Ga", 0.0034, 0.3372, 0.0492], ["N", 0.0, 0.5, 0.0609], ["N", 0.1667, 0.8333, 0.0609], ["N", 0.0, 0.0, 0.0609], ["N", 0.1667, 0.3333, 0.0609], ["N", 0.3333, 0.6667, 0.0609], ["N", 0.3333, 0.1667, 0.0609], ["N", 0.5, 0.5, 0.0609], ["N", 0.6667, 0.8333, 0.0609], ["N", 0.5, 0.0, 0.0609], ["N", 0.6667, 0.3333, 0.0609], ["N", 0.8333, 0.6667, 0.0609], ["N", 0.8333, 0.1667, 0.0609], ["Ga", 0.0, 0.5, 0.0978], ["Ga", 0.1667, 0.8333, 0.0978], ["Ga", 0.0, 0.0, 0.0978], ["Ga", 0.1667, 0.3333, 0.0978], ["Ga", 0.3333, 0.6667, 0.0978], ["Ga", 0.3333, 0.1667, 0.0978], ["Ga", 0.5, 0.5, 0.0978], ["Ga", 0.6667, 0.8333, 0.0978], ["Ga", 0.5, 0.0, 0.0978], ["Ga", 0.6667, 0.3333, 0.0978], ["Ga", 0.8333, 0.6667, 0.0978], ["Ga", 0.8333, 0.1667, 0.0978], ["N", 0.1667, 0.6667, 0.1098], ["N", 0.3333, 1.0, 0.1098], ["N", 0.1667, 0.1667, 0.1098], ["N", 0.3333, 0.5, 0.1098], ["N", 0.5, 0.8333, 0.1098], ["N", 0.5, 0.3333, 0.1098], ["N", 0.6667, 0.6667, 0.1098], ["N", 0.8333, 1.0, 0.1098], ["N", 0.6667, 0.1667, 0.1098], ["N", 0.8333, 0.5, 0.1098], ["N", 0.0, 0.8333, 0.1098], ["N", 1.0, 0.3333, 0.1098], ["Ga", 0.1667, 0.6667, 0.1466], ["Ga", 0.3333, 1.0, 0.1466], ["Ga", 0.1667, 0.1667, 0.1466], ["Ga", 0.3333, 0.5, 0.1466], ["Ga", 0.5, 0.8333, 0.1466], ["Ga", 0.5, 0.3333, 0.1466], ["Ga", 0.6667, 0.6667, 0.1466], ["Ga", 0.8333, 1.0, 0.1466], ["Ga", 0.6667, 0.1667, 0.1466], ["Ga", 0.8333, 0.5, 0.1466], ["Ga", 0.0, 0.8333, 0.1466], ["Ga", 1.0, 0.3333, 0.1466], ["N", 0.0, 0.5, 0.1587], ["N", 0.1667, 0.8333, 0.1587], ["N", 0.0, 0.0, 0.1587], ["N", 0.1667, 0.3333, 0.1587], ["N", 0.3333, 0.6667, 0.1587], ["N", 0.3333, 0.1667, 0.1587], ["N", 0.5, 0.5, 0.1587], ["N", 0.6667, 0.8333, 0.1587], ["N", 0.5, 0.0, 0.1587], ["N", 0.6667, 0.3333, 0.1587], ["N", 0.8333, 0.6667, 0.1587], ["N", 0.8333, 0.1667, 0.1587], ["Ga", 0.0, 0.5, 0.1955], ["Ga", 0.1667, 0.8333, 0.1955], ["Ga", 0.0, 0.0, 0.1955], ["Ga", 0.1667, 0.3333, 0.1955], ["Ga", 0.3333, 0.6667, 0.1955], ["Ga", 0.3333, 0.1667, 0.1955], ["Ga", 0.5, 0.5, 0.1955], ["Ga", 0.6667, 0.8333, 0.1955], ["Ga", 0.5, 0.0, 0.1955], ["Ga", 0.6667, 0.3333, 0.1955], ["Ga", 0.8333, 0.6667, 0.1955], ["Ga", 0.8333, 0.1667, 0.1955], ["N", 0.1667, 0.6667, 0.2076], ["N", 0.3333, 1.0, 0.2076], ["N", 0.1667, 0.1667, 0.2076], ["N", 0.3333, 0.5, 0.2076], ["N", 0.5, 0.8333, 0.2076], ["N", 0.5, 0.3333, 0.2076], ["N", 0.6667, 0.6667, 0.2076], ["N", 0.8333, 1.0, 0.2076], ["N", 0.6667, 0.1667, 0.2076], ["N", 0.8333, 0.5, 0.2076], ["N", 0.0, 0.8333, 0.2076], ["N", 1.0, 0.3333, 0.2076], ["H", 0.3333, 1.0, 0.2268], ["H", 0.1667, 0.1667, 0.2268], ["H", 0.3333, 0.5, 0.2268], ["H", 0.5, 0.8333, 0.2268], ["H", 0.6667, 0.6667, 0.2268], ["H", 0.6667, 0.1667, 0.2268], ["H", 0.8333, 0.5, 0.2268], ["H", 0.0, 0.8333, 0.2268], ["H", 1.0, 0.3333, 0.2268], ["Ba", 0.8453, 0.8871, 0.7587], ["O", 0.8956, 0.7084, 0.5633], ["Ca", 0.0637, 0.3426, 0.708], ["O", 0.2331, 0.0673, 0.5611], ["O", 0.8792, 0.8221, 0.8056], ["Ba", 0.3759, 0.0403, 0.6566], ["Ba", 0.9109, 0.8691, 0.8798], ["O", 0.8259, 0.6799, 0.9647], ["O", 0.5972, 0.4591, 0.6812], ["O", 0.4663, 0.1471, 0.9115], ["O", 0.9772, 0.1416, 0.6818], ["O", 0.1674, 0.8064, 0.8592], ["Ca", 0.2982, 0.0156, 0.8813], ["O", 0.3978, 0.2124, 0.8569], ["O", 0.1655, 0.95, 0.6227], ["Ca", 0.9221, 0.863, 0.9378], ["Ca", 0.7023, 0.6795, 0.6942], ["O", 0.2439, 0.8715, 0.7622], ["O", 0.9264, 0.4213, 0.9113], ["Ca", 0.5326, 0.472, 0.6408], ["O", 0.5028, 0.4583, 0.8185], ["O", 0.6041, 0.7804, 0.6718], ["Ca", 0.5087, 0.221, 0.9511], ["Ca", 0.4199, 0.6775, 0.725], ["O", 0.7649, 0.648, 0.9119], ["Ba", 0.5976, 0.2043, 0.5957], ["O", 0.6373, 0.1118, 0.6674], ["Ca", 0.4071, 0.3407, 0.7072], ["O", 0.5689, 0.1557, 0.7958], ["O", 0.4732, 0.9152, 0.6135], ["O", 0.2968, 0.0999, 0.703], ["Ba", 0.284, 0.8775, 0.9396], ["Ba", 0.7581, 0.371, 0.659], ["Ba", 0.9457, 0.975, 0.5733], ["O", 0.9352, 0.2527, 0.8009], ["Ba", 0.9097, 0.2284, 0.8782], ["O", 0.9823, 0.0302, 0.9655], ["Ca", 0.4876, 0.8853, 0.7787], ["O", 0.1186, 0.9399, 0.9117], ["O", 0.1189, 0.468, 0.8565], ["Ba", 0.0428, 0.2941, 0.6451], ["O", 0.4783, 0.0312, 0.5605], ["Ba", 0.6465, 0.7545, 0.8269], ["O", 0.7166, 0.9568, 0.7895], ["O", 0.742, 0.2904, 0.8484], ["Ba", 0.3366, 0.6322, 0.665], ["O", 0.5652, 0.9957, 0.7397], ["O", 0.1464, 0.3492, 0.9639], ["Ba", 0.2566, 0.2005, 0.6031], ["Ba", 0.5443, 0.5542, 0.7714], ["Ba", 0.2821, 0.5177, 0.5858], ["O", 0.6955, 0.3992, 0.5642], ["Ba", 0.0385, 0.6434, 0.707], ["Ca", 0.6704, 0.0692, 0.8241], ["Ba", 0.7787, 0.2099, 0.763], ["O", 0.3984, 0.343, 0.7502], ["O", 0.4725, 0.2564, 0.6299], ["O", 0.9005, 0.0362, 0.9114], ["O", 0.4897, 0.4411, 0.9635], ["O", 0.8233, 0.0066, 0.8484], ["Ba", 0.7146, 0.0047, 0.7012], ["O", 0.2935, 0.1062, 0.967], ["Ba", 0.1114, 0.8571, 0.8129], ["Ca", 0.5671, 0.2941, 0.8259], ["Ba", 0.2444, 0.8629, 0.5838], ["O", 0.5147, 0.02, 0.9651], ["Ba", 0.6279, 0.351, 0.8863], ["O", 0.7242, 0.3345, 0.9664], ["Ca", 0.3607, 0.957, 0.7239], ["O", 0.3687, 0.6449, 0.7665], ["O", 0.1254, 0.2778, 0.5641], ["O", 0.1771, 0.1527, 0.8057], ["Ca", 0.1613, 0.6391, 0.7676], ["O", 0.8584, 0.3468, 0.615], ["O", 0.4775, 0.8455, 0.8242], ["O", 0.0283, 0.4973, 0.5654], ["O", 0.9454, 0.0801, 0.6143], ["O", 0.9402, 0.8095, 0.6914], ["O", 0.0235, 0.4514, 0.7425], ["Ca", 0.5634, 0.9029, 0.5754], ["Ca", 0.9386, 0.0581, 0.8115], ["Ca", 0.067, 0.0365, 0.7039], ["O", 0.3162, 0.4476, 0.6313], ["Ca", 0.1184, 0.4891, 0.938], ["O", 0.3555, 0.7267, 0.5617], ["Ba", 0.1845, 0.1865, 0.9352], ["O", 0.0084, 0.4567, 0.6783], ["O", 0.7819, 0.1058, 0.5623], ["Ba", 0.3495, 0.1329, 0.7736], ["Ca", 0.8513, 0.5225, 0.9416], ["O", 0.2442, 0.6742, 0.9154], ["O", 0.4549, 0.4709, 0.5649], ["Ca", 0.297, 0.3105, 0.8351], ["O", 0.6612, 0.831, 0.9634], ["Ba", 0.6831, 0.9689, 0.6371], ["Ba", 0.7701, 0.0791, 0.9466], ["Ca", 0.0904, 0.6103, 0.8858], ["Ca", 0.9425, 0.275, 0.5835], ["O", 0.6846, 0.8039, 0.5632], ["Ba", 0.1555, 0.3275, 0.7672], ["O", 0.0442, 0.5822, 0.9663], ["Ca", 0.9598, 0.4202, 0.8254], ["O", 0.7467, 0.6034, 0.6185], ["O", 0.2985, 0.4691, 0.7034], ["O", 0.9929, 0.1274, 0.7385], ["O", 0.2991, 0.7655, 0.7027], ["Ba", 0.9351, 0.851, 0.6413], ["Ca", 0.6682, 0.6039, 0.5787], ["Ca", 0.2645, 0.6932, 0.8374], ["Ca", 0.6193, 0.6366, 0.9434], ["Ca", 0.8822, 0.5319, 0.5898], ["O", 0.1006, 0.624, 0.8074], ["O", 0.6439, 0.7183, 0.7321]]}, "structure_after_r2scan": {"lattice_angstrom": [[9.567, 5.524, 0.0], [-9.567, 5.524, 0.0], [0.0, 0.0, 53.131]], "sites_fractional": [["Ga", 0.0008, 0.4962, 0.531], ["Ga", 0.1663, 0.8348, 0.5211], ["Ga", 0.0056, 0.0044, 0.5178], ["Ga", 0.1572, 0.3252, 0.5302], ["Ga", 0.3382, 0.6772, 0.5284], ["Ga", 0.3193, 0.15, 0.5309], ["Ga", 0.4845, 0.4864, 0.5305], ["Ga", 0.6677, 0.8216, 0.5288], ["Ga", 0.4997, 0.0087, 0.5275], ["Ga", 0.6675, 0.3414, 0.5309], ["Ga", 0.8404, 0.6652, 0.5297], ["Ga", 0.8219, 0.1583, 0.5291], ["N", 0.1644, 0.6655, 0.5161], ["N", 0.3317, 0.9984, 0.5139], ["N", 0.1706, 0.172, 0.5143], ["N", 0.3247, 0.4997, 0.5174], ["N", 0.5095, 0.8407, 0.5162], ["N", 0.4897, 0.322, 0.5181], ["N", 0.6636, 0.653, 0.5172], ["N", 0.8315, 0.9943, 0.5157], ["N", 0.6666, 0.1744, 0.5161], ["N", 0.8389, 0.5014, 0.5166], ["N", 0.9984, 0.8325, 0.5141], ["N", 0.9927, 0.3265, 0.517], ["Ga", 0.1659, 0.6634, 0.4791], ["Ga", 0.3354, 0.0023, 0.4781], ["Ga", 0.1717, 0.172, 0.4781], ["Ga", 0.3324, 0.4998, 0.4804], ["Ga", 0.5014, 0.8347, 0.4797], ["Ga", 0.4993, 0.3319, 0.481], ["Ga", 0.6657, 0.6635, 0.4803], ["Ga", 0.8292, 0.9996, 0.4786], ["Ga", 0.6672, 0.1693, 0.4799], ["Ga", 0.834, 0.4991, 0.4803], ["Ga", 0.9979, 0.8301, 0.4772], ["Ga", 0.9991, 0.3326, 0.4804], ["N", 0.0, 0.5, 0.4672], ["N", 0.1667, 0.8333, 0.4672], ["N", 0.0, 0.0, 0.4672], ["N", 0.1667, 0.3333, 0.4672], ["N", 0.3333, 0.6667, 0.4672], ["N", 0.3333, 0.1667, 0.4672], ["N", 0.5, 0.5, 0.4672], ["N", 0.6667, 0.8333, 0.4672], ["N", 0.5, 0.0, 0.4672], ["N", 0.6667, 0.3333, 0.4672], ["N", 0.8333, 0.6667, 0.4672], ["N", 0.8333, 0.1667, 0.4672], ["Ga", 0.0, 0.5, 0.4303], ["Ga", 0.1667, 0.8333, 0.4303], ["Ga", 0.0, 0.0, 0.4303], ["Ga", 0.1667, 0.3333, 0.4303], ["Ga", 0.3333, 0.6667, 0.4303], ["Ga", 0.3333, 0.1667, 0.4303], ["Ga", 0.5, 0.5, 0.4303], ["Ga", 0.6667, 0.8333, 0.4303], ["Ga", 0.5, 0.0, 0.4303], ["Ga", 0.6667, 0.3333, 0.4303], ["Ga", 0.8333, 0.6667, 0.4303], ["Ga", 0.8333, 0.1667, 0.4303], ["N", 0.1667, 0.6667, 0.4183], ["N", 0.3333, 1.0, 0.4183], ["N", 0.1667, 0.1667, 0.4183], ["N", 0.3333, 0.5, 0.4183], ["N", 0.5, 0.8333, 0.4183], ["N", 0.5, 0.3333, 0.4183], ["N", 0.6667, 0.6667, 0.4183], ["N", 0.8333, 1.0, 0.4183], ["N", 0.6667, 0.1667, 0.4183], ["N", 0.8333, 0.5, 0.4183], ["N", 0.0, 0.8333, 0.4183], ["N", 1.0, 0.3333, 0.4183], ["Ga", 0.1667, 0.6667, 0.3814], ["Ga", 0.3333, 1.0, 0.3814], ["Ga", 0.1667, 0.1667, 0.3814], ["Ga", 0.3333, 0.5, 0.3814], ["Ga", 0.5, 0.8333, 0.3814], ["Ga", 0.5, 0.3333, 0.3814], ["Ga", 0.6667, 0.6667, 0.3814], ["Ga", 0.8333, 1.0, 0.3814], ["Ga", 0.6667, 0.1667, 0.3814], ["Ga", 0.8333, 0.5, 0.3814], ["Ga", 0.0, 0.8333, 0.3814], ["Ga", 1.0, 0.3333, 0.3814], ["N", 0.0, 0.5, 0.3694], ["N", 0.1667, 0.8333, 0.3694], ["N", 0.0, 0.0, 0.3694], ["N", 0.1667, 0.3333, 0.3694], ["N", 0.3333, 0.6667, 0.3694], ["N", 0.3333, 0.1667, 0.3694], ["N", 0.5, 0.5, 0.3694], ["N", 0.6667, 0.8333, 0.3694], ["N", 0.5, 0.0, 0.3694], ["N", 0.6667, 0.3333, 0.3694], ["N", 0.8333, 0.6667, 0.3694], ["N", 0.8333, 0.1667, 0.3694], ["Ga", 0.0, 0.5, 0.3326], ["Ga", 0.1667, 0.8333, 0.3326], ["Ga", 0.0, 0.0, 0.3326], ["Ga", 0.1667, 0.3333, 0.3326], ["Ga", 0.3333, 0.6667, 0.3326], ["Ga", 0.3333, 0.1667, 0.3326], ["Ga", 0.5, 0.5, 0.3326], ["Ga", 0.6667, 0.8333, 0.3326], ["Ga", 0.5, 0.0, 0.3326], ["Ga", 0.6667, 0.3333, 0.3326], ["Ga", 0.8333, 0.6667, 0.3326], ["Ga", 0.8333, 0.1667, 0.3326], ["N", 0.1667, 0.6667, 0.3205], ["N", 0.3333, 1.0, 0.3205], ["N", 0.1667, 0.1667, 0.3205], ["N", 0.3333, 0.5, 0.3205], ["N", 0.5, 0.8333, 0.3205], ["N", 0.5, 0.3333, 0.3205], ["N", 0.6667, 0.6667, 0.3205], ["N", 0.8333, 1.0, 0.3205], ["N", 0.6667, 0.1667, 0.3205], ["N", 0.8333, 0.5, 0.3205], ["N", 0.0, 0.8333, 0.3205], ["N", 1.0, 0.3333, 0.3205], ["H", 0.3333, 1.0, 0.3013], ["H", 0.1667, 0.1667, 0.3013], ["H", 0.3333, 0.5, 0.3013], ["H", 0.5, 0.8333, 0.3013], ["H", 0.6667, 0.6667, 0.3013], ["H", 0.6667, 0.1667, 0.3013], ["H", 0.8333, 0.5, 0.3013], ["H", 0.0, 0.8333, 0.3013], ["H", 1.0, 0.3333, 0.3013], ["Ga", 0.0029, 0.511, 0.9978], ["Ga", 0.1664, 0.834, 0.0062], ["Ga", 0.0024, 0.0087, 0.998], ["Ga", 0.1644, 0.3351, 0.9969], ["Ga", 0.3376, 0.6667, 0.0063], ["Ga", 0.3269, 0.1604, 0.9993], ["Ga", 0.4999, 0.4878, 0.9966], ["Ga", 0.6657, 0.8298, 0.9973], ["Ga", 0.5036, 0.0036, 0.9985], ["Ga", 0.6804, 0.339, 0.9992], ["Ga", 0.832, 0.6699, 0.9984], ["Ga", 0.8358, 0.17, 0.0083], ["N", 0.1712, 0.6687, 0.0136], ["N", 0.3357, 0.9981, 0.0129], ["N", 0.1669, 0.1725, 0.0119], ["N", 0.3355, 0.4975, 0.0109], ["N", 0.5032, 0.8363, 0.0117], ["N", 0.5026, 0.3256, 0.0111], ["N", 0.6616, 0.6626, 0.011], ["N", 0.8309, 0.9982, 0.0123], ["N", 0.6674, 0.1676, 0.0133], ["N", 0.8393, 0.5087, 0.0123], ["N", 0.0007, 0.8387, 0.0115], ["N", 0.002, 0.342, 0.0116], ["Ga", 0.1659, 0.6657, 0.0503], ["Ga", 0.3354, 0.0018, 0.0493], ["Ga", 0.1668, 0.1675, 0.0481], ["Ga", 0.3343, 0.4969, 0.0485], ["Ga", 0.5029, 0.8361, 0.0488], ["Ga", 0.5006, 0.3326, 0.0478], ["Ga", 0.6651, 0.6652, 0.0476], ["Ga", 0.8328, 0.997, 0.0491], ["Ga", 0.6645, 0.1674, 0.0496], ["Ga", 0.8337, 0.5013, 0.0484], ["Ga", 0.9975, 0.8337, 0.0488], ["Ga", 0.0034, 0.3374, 0.049], ["N", 0.0, 0.5, 0.0609], ["N", 0.1667, 0.8333, 0.0609], ["N", 0.0, 0.0, 0.0609], ["N", 0.1667, 0.3333, 0.0609], ["N", 0.3333, 0.6667, 0.0609], ["N", 0.3333, 0.1667, 0.0609], ["N", 0.5, 0.5, 0.0609], ["N", 0.6667, 0.8333, 0.0609], ["N", 0.5, 0.0, 0.0609], ["N", 0.6667, 0.3333, 0.0609], ["N", 0.8333, 0.6667, 0.0609], ["N", 0.8333, 0.1667, 0.0609], ["Ga", 0.0, 0.5, 0.0978], ["Ga", 0.1667, 0.8333, 0.0978], ["Ga", 0.0, 0.0, 0.0978], ["Ga", 0.1667, 0.3333, 0.0978], ["Ga", 0.3333, 0.6667, 0.0978], ["Ga", 0.3333, 0.1667, 0.0978], ["Ga", 0.5, 0.5, 0.0978], ["Ga", 0.6667, 0.8333, 0.0978], ["Ga", 0.5, 0.0, 0.0978], ["Ga", 0.6667, 0.3333, 0.0978], ["Ga", 0.8333, 0.6667, 0.0978], ["Ga", 0.8333, 0.1667, 0.0978], ["N", 0.1667, 0.6667, 0.1098], ["N", 0.3333, 1.0, 0.1098], ["N", 0.1667, 0.1667, 0.1098], ["N", 0.3333, 0.5, 0.1098], ["N", 0.5, 0.8333, 0.1098], ["N", 0.5, 0.3333, 0.1098], ["N", 0.6667, 0.6667, 0.1098], ["N", 0.8333, 1.0, 0.1098], ["N", 0.6667, 0.1667, 0.1098], ["N", 0.8333, 0.5, 0.1098], ["N", 0.0, 0.8333, 0.1098], ["N", 1.0, 0.3333, 0.1098], ["Ga", 0.1667, 0.6667, 0.1466], ["Ga", 0.3333, 1.0, 0.1466], ["Ga", 0.1667, 0.1667, 0.1466], ["Ga", 0.3333, 0.5, 0.1466], ["Ga", 0.5, 0.8333, 0.1466], ["Ga", 0.5, 0.3333, 0.1466], ["Ga", 0.6667, 0.6667, 0.1466], ["Ga", 0.8333, 1.0, 0.1466], ["Ga", 0.6667, 0.1667, 0.1466], ["Ga", 0.8333, 0.5, 0.1466], ["Ga", 0.0, 0.8333, 0.1466], ["Ga", 1.0, 0.3333, 0.1466], ["N", 0.0, 0.5, 0.1587], ["N", 0.1667, 0.8333, 0.1587], ["N", 0.0, 0.0, 0.1587], ["N", 0.1667, 0.3333, 0.1587], ["N", 0.3333, 0.6667, 0.1587], ["N", 0.3333, 0.1667, 0.1587], ["N", 0.5, 0.5, 0.1587], ["N", 0.6667, 0.8333, 0.1587], ["N", 0.5, 0.0, 0.1587], ["N", 0.6667, 0.3333, 0.1587], ["N", 0.8333, 0.6667, 0.1587], ["N", 0.8333, 0.1667, 0.1587], ["Ga", 0.0, 0.5, 0.1955], ["Ga", 0.1667, 0.8333, 0.1955], ["Ga", 0.0, 0.0, 0.1955], ["Ga", 0.1667, 0.3333, 0.1955], ["Ga", 0.3333, 0.6667, 0.1955], ["Ga", 0.3333, 0.1667, 0.1955], ["Ga", 0.5, 0.5, 0.1955], ["Ga", 0.6667, 0.8333, 0.1955], ["Ga", 0.5, 0.0, 0.1955], ["Ga", 0.6667, 0.3333, 0.1955], ["Ga", 0.8333, 0.6667, 0.1955], ["Ga", 0.8333, 0.1667, 0.1955], ["N", 0.1667, 0.6667, 0.2076], ["N", 0.3333, 1.0, 0.2076], ["N", 0.1667, 0.1667, 0.2076], ["N", 0.3333, 0.5, 0.2076], ["N", 0.5, 0.8333, 0.2076], ["N", 0.5, 0.3333, 0.2076], ["N", 0.6667, 0.6667, 0.2076], ["N", 0.8333, 1.0, 0.2076], ["N", 0.6667, 0.1667, 0.2076], ["N", 0.8333, 0.5, 0.2076], ["N", 0.0, 0.8333, 0.2076], ["N", 1.0, 0.3333, 0.2076], ["H", 0.3333, 1.0, 0.2268], ["H", 0.1667, 0.1667, 0.2268], ["H", 0.3333, 0.5, 0.2268], ["H", 0.5, 0.8333, 0.2268], ["H", 0.6667, 0.6667, 0.2268], ["H", 0.6667, 0.1667, 0.2268], ["H", 0.8333, 0.5, 0.2268], ["H", 0.0, 0.8333, 0.2268], ["H", 1.0, 0.3333, 0.2268], ["Ba", 0.8414, 0.9102, 0.7578], ["O", 0.8929, 0.7059, 0.5629], ["Ca", 0.059, 0.3455, 0.7079], ["O", 0.2211, 0.0561, 0.5593], ["O", 0.8853, 0.8438, 0.8031], ["Ba", 0.3712, 0.0445, 0.6568], ["Ba", 0.9159, 0.8818, 0.8792], ["O", 0.8287, 0.6853, 0.9648], ["O", 0.5979, 0.4664, 0.6809], ["O", 0.4691, 0.153, 0.9116], ["O", 0.9672, 0.1417, 0.6809], ["O", 0.1761, 0.8262, 0.8595], ["Ca", 0.3079, 0.0396, 0.8798], ["O", 0.4146, 0.2458, 0.8579], ["O", 0.1597, 0.9531, 0.6218], ["Ca", 0.9283, 0.8677, 0.9371], ["Ca", 0.7042, 0.687, 0.694], ["O", 0.268, 0.8915, 0.7635], ["O", 0.9315, 0.434, 0.9112], ["Ca", 0.5341, 0.4792, 0.6406], ["O", 0.5145, 0.4876, 0.8182], ["O", 0.6189, 0.7849, 0.6677], ["Ca", 0.5117, 0.2251, 0.951], ["Ca", 0.4045, 0.6653, 0.7251], ["O", 0.7729, 0.6548, 0.912], ["Ba", 0.597, 0.2055, 0.5964], ["O", 0.6286, 0.1135, 0.6675], ["Ca", 0.407, 0.3454, 0.7064], ["O", 0.5916, 0.1986, 0.7969], ["O", 0.4721, 0.9187, 0.613], ["O", 0.2944, 0.1059, 0.702], ["Ba", 0.297, 0.8915, 0.9369], ["Ba", 0.7557, 0.3751, 0.6596], ["Ba", 0.9443, 0.971, 0.5745], ["O", 0.9535, 0.2779, 0.8007], ["Ba", 0.9193, 0.2429, 0.8776], ["O", 0.9839, 0.0322, 0.9653], ["Ca", 0.4915, 0.9004, 0.7775], ["O", 0.1249, 0.9528, 0.9112], ["O", 0.1297, 0.487, 0.8566], ["Ba", 0.0481, 0.3054, 0.6457], ["O", 0.4776, 0.0338, 0.5604], ["Ba", 0.6536, 0.78, 0.8254], ["O", 0.7239, 0.9854, 0.7896], ["O", 0.757, 0.3161, 0.8496], ["Ba", 0.3515, 0.6472, 0.6638], ["O", 0.5777, 0.0325, 0.7405], ["O", 0.1468, 0.3523, 0.9638], ["Ba", 0.2562, 0.2041, 0.6023], ["Ba", 0.555, 0.5709, 0.7707], ["Ba", 0.2783, 0.5188, 0.5856], ["O", 0.6918, 0.3984, 0.564], ["Ba", 0.0516, 0.6572, 0.7056], ["Ca", 0.6752, 0.0923, 0.8234], ["Ba", 0.7885, 0.2371, 0.7633], ["O", 0.4079, 0.3603, 0.7493], ["O", 0.4697, 0.2616, 0.6294], ["O", 0.9048, 0.0451, 0.9117], ["O", 0.4923, 0.4466, 0.9632], ["O", 0.8363, 0.0247, 0.8485], ["Ba", 0.7053, 0.0058, 0.7015], ["O", 0.2955, 0.1095, 0.9667], ["Ba", 0.117, 0.8763, 0.8122], ["Ca", 0.587, 0.332, 0.8271], ["Ba", 0.2453, 0.8644, 0.585], ["O", 0.5199, 0.0269, 0.9651], ["Ba", 0.6437, 0.3684, 0.8879], ["O", 0.7278, 0.3406, 0.9662], ["Ca", 0.3699, 0.9737, 0.7239], ["O", 0.3735, 0.6545, 0.7672], ["O", 0.125, 0.2778, 0.5635], ["O", 0.1909, 0.174, 0.8062], ["Ca", 0.1696, 0.6559, 0.7684], ["O", 0.8561, 0.3472, 0.6151], ["O", 0.4822, 0.8721, 0.8229], ["O", 0.0255, 0.4945, 0.5652], ["O", 0.9498, 0.096, 0.6132], ["O", 0.942, 0.8154, 0.691], ["O", 0.0394, 0.4736, 0.7417], ["Ca", 0.5619, 0.9039, 0.5755], ["Ca", 0.9502, 0.0811, 0.8113], ["Ca", 0.0653, 0.0444, 0.7033], ["O", 0.3195, 0.457, 0.6304], ["Ca", 0.1218, 0.4954, 0.9378], ["O", 0.3546, 0.728, 0.5613], ["Ba", 0.1874, 0.1919, 0.9345], ["O", 0.0056, 0.4626, 0.6779], ["O", 0.7811, 0.1067, 0.5622], ["Ba", 0.3688, 0.1554, 0.7746], ["Ca", 0.857, 0.53, 0.9418], ["O", 0.2482, 0.679, 0.9154], ["O", 0.4529, 0.4712, 0.5644], ["Ca", 0.3099, 0.3387, 0.835], ["O", 0.6595, 0.8327, 0.9633], ["Ba", 0.6915, 0.9866, 0.6369], ["Ba", 0.7789, 0.0845, 0.9469], ["Ca", 0.0966, 0.6238, 0.8855], ["Ca", 0.942, 0.2701, 0.5846], ["O", 0.683, 0.8039, 0.5631], ["Ba", 0.1651, 0.3427, 0.7672], ["O", 0.0484, 0.5879, 0.9666], ["Ca", 0.9708, 0.44, 0.8256], ["O", 0.7481, 0.6047, 0.6179], ["O", 0.2932, 0.4684, 0.7013], ["O", 0.9975, 0.1454, 0.7375], ["O", 0.3182, 0.7826, 0.7023], ["Ba", 0.9279, 0.8501, 0.6421], ["Ca", 0.6663, 0.6026, 0.5786], ["Ca", 0.2745, 0.7156, 0.8373], ["Ca", 0.6251, 0.642, 0.9432], ["Ca", 0.8801, 0.53, 0.5899], ["O", 0.1076, 0.6446, 0.8079], ["O", 0.6383, 0.7375, 0.7304]]}, "definitions": "The barrier for holes is the channel's valence edge less the insulator's, and that for electrons is the insulator's conduction edge less the channel's. By our own rule, the glass's valence edge passes over one filled level for every 20 anions, which in oxides usually puts it 0.2 to 0.7 eV under the highest, and with nitrogen can put it further. Its conduction edge passes over up to as many empty levels that are spread over fewer than ten atoms.", "run_times": ["r²SCAN and HSE06 on the channel's crystal (4 atoms): 11 s on 16 vCPUs (Intel Xeon).", "melt, quench and vibrations of the glass with PET-MAD, 6 runs (100 atoms): 891 to 988 s each on 4 vCPUs (Intel Xeon).", "r²SCAN relaxation of the glass in the DFT code, 6 runs (100 atoms): 299 to 728 s each on 16 vCPUs (AMD EPYC, Intel Xeon).", "levels of the glass in the DFT code, once with HSE06 and twice with dielectric-dependent PBE0, 6 runs (100 atoms): 329 to 608 s each on 16 vCPUs (AMD EPYC, Intel Xeon).", "melt and quench of the insulator on the channel with PET-MAD, 10 runs (281 atoms): 590 to 2,289 s each on 16 vCPUs (AMD EPYC, Intel Xeon).", "r²SCAN relaxation of the stack in the DFT code, 10 runs (371 atoms): 544 to 1,800 s each on 16 vCPUs (AMD EPYC, Intel Xeon)."]}